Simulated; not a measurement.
{"kind": "the pinning of a ferroelectric domain wall by a point defect", "material": "ZnO", "phase": "wurtzite (P6₃mc), whose non-polar parent has flat hexagonal layers. That phase is assumed, and needn't be the stable one, nor switch in practice", "condition": "on its own relaxed lattice", "wall": "180° wall on (21-30), an IDB* with a kink every 2½ cells, whose step moves those kinks", "defect": "Ti in place of Zn, with a charge of +2", "site": "at (0.333, 0.667, 0) of the non-polar parent's cell", "method": "Plane-wave PAW DFT at 0 K, with no applied field and no zero-point energy, in our DFT code, whose builds are named with the runs below. The main method is r²SCAN+rVV10, on whose forces the structures were relaxed. The periodic cell has 216 sites and two walls, and is 29 Å long. Its vectors are held at the clean cell's, midway through a step. The defect repeats every 8.5 Å along the wall, one to 89 Å², and every energy is for that area. A uniform background balances its charge, with no correction. Its images make a charged sheet, whose field can attract a wall that is more polarisable than a domain. One wall was put at 8 places, 1.1 Å apart. At each, the defect began on its own site, wherever the switching had carried that, and its diffusion wasn't searched. Deep in a domain the defect lies 8.8 Å or more from either wall. Each time DFT relaxed it, the learned potential PET-MAD then relaxed 11 shaken copies, and DFT tried the lowest other forms that it found, and those from the wall's other places, if any. A wall's stated distance leaves out any slide or lean of under a fifth of a step. At its lowest place, the host's moves and any empty site count from a clean cell whose wall lies only about there, which can shift them by 0.1 Å or more. A climbing elastic band joins each place to the next. It began on the clean wall's path, and on another too where PET-MAD found a lower one from other orders of the moving rows. The values in r²SCAN, PBEsol, LDA and HSE06 are single points on the main method's structures, stretched to each one's own lattice, which tend to agree better than separate relaxations would. Our DFT code's energies are on a shifted 2×2×1 k-mesh, at a cutoff of 540 eV (510 in HSE06). Its search for lower electronic states was on for each of those points, which were closed shells, without spin.", "numerical_checks": "For 55 cases in AlN, GaN and ZnO, a cell of 1.5 or 2 times the area, with longer columns, changed 54 bindings by 0.012 eV on average (7% of their mean size, and 0.15 eV at most, though some under 0.04 eV rose by half or more), and one by 0.22 eV, or 46% (GaN's N vacancy with a charge of +3, which took another form in the wider cell). But the barrier through the defect, less the clean wall's, fell in 46 of the 47 that have one, on average by about 100% of its mean size, and in nine enough to change its sign. For three defects in PbTiO₃, at 2.25 times the area, those two changes were 27% and 87%. For six at HfO₂'s Pbca wall, at twice the area, they were 7% and 104%, and for a charged vacancy the second changed sign. At another of HfO₂'s (010) walls three bindings fell by 8 to 38%, most for a charged vacancy that had held the wall partway through a step. So barriers, and such bindings, hold only for the cell that is named. Other walls of fluorites, and the niobates, hadn't been compared so. In 16 cases VASP's bindings on the same structures differed by 4% on average. Three times as many shaken copies changed none of 15 defects in AlN, HfO₂ and PbTiO₃ by over 1 meV, but shakes can miss a lower form altogether. Only fluorites can have had such starts, and the method says if they did. ", "series": ["The 180° wall on (21-30), an IDB* with a kink every 2½ cells, whose step moves those kinks, in ZnO, on its own relaxed lattice, with a defect at (0.333, 0.667, 0) of the non-polar parent's cell, in a supercell of 216 sites, changing the defect"], "lab_check": "No measured barrier or binding energy was found, nor any directly measured wall energy, so those are unchecked. The main method met five of six marks on walls' structure and gap, which were set beforehand. At GaN's (10-10) wall one domain's Ga layers lie 7.5 pm along c from the other's N layers, against a measured 8 ± 1 (7% less), and the wall expands by 4.7 pm, against 0 ± 4, which is the miss (1.7% of the planes' spacing; Labat et al., doi:10.1021/acsnano.5b03857). That plane is lower than (11-20), as is seen. The gap there is unchanged within 0.4%, where luminescence suggests a fall of 0.55% (arXiv:1607.04036). That met its mark only barely, so small changes of a gap shouldn't be trusted. In GaN with 31% Sc, the steps between facing columns are 2% larger for the metals, and 15% smaller for N, than those imaged in a film that its authors modelled at that share (arXiv:2312.08645).", "frame": "The wall lies in the xy plane, with the domain A above it and B below, and a step moves it upwards, so that B grows. From the non-polar parent, A's cations are shifted against its anions towards +x, and B's towards −x, and at a 90° wall both towards +z as well. A row is a line of atoms along x.", "meanings": "The binding energy is how far the lowest of the wall's places lies below the defect deep in the domain that it prefers. It's about zero or negative for a defect that repels the wall. The highest climb is the largest rise from any place to a later one as the wall passes, where steps beyond those calculated are taken to have the clean barrier.", "binding_energy_eV": {"r²SCAN+rVV10": 0.142, "r²SCAN": 0.144, "PBEsol": 0.148, "LDA": 0.146, "HSE06": 0.147}, "energy_deep_in_B_less_that_deep_in_A_eV": {"r²SCAN+rVV10": 0.0, "r²SCAN": -0.001, "PBEsol": -0.001, "LDA": 0.0, "HSE06": -0.001}, "clean_wall's_barrier_eV": {"r²SCAN+rVV10": 0.491, "r²SCAN": 0.486, "PBEsol": 0.482, "LDA": 0.524, "HSE06": 0.486}, "barrier_of_the_step_through_the_defect_upwards_and_downwards_eV": {"r²SCAN+rVV10": [0.17, 0.176], "r²SCAN": [0.202, 0.208], "PBEsol": [0.191, 0.197], "LDA": [0.159, 0.165], "HSE06": [0.256, 0.262]}, "highest_climb_to_pass_the_defect_upwards_and_downwards_eV": {"r²SCAN+rVV10": [0.634, 0.634], "r²SCAN": [0.63, 0.631], "PBEsol": [0.63, 0.63], "LDA": [0.67, 0.671], "HSE06": [0.632, 0.634]}, "agreement": "The methods agree on the sign of the defect's binding energy to the wall, and span 4% of the largest value. The methods agree on the sign of the barrier of the step through the defect, as the mean of its two directions, less the clean wall's, and span 37% of the largest value. The methods agree on the sign of the highest climb to pass the defect, in the harder direction, less the clean wall's barrier, and span 3% of the largest value.", "as_the_wall_passes": {"states": ["defect deep in A", "wall 3.5 Å below the defect", "top of band 1", "wall 2.5 Å below the defect", "top of band 2", "wall 1.4 Å below the defect", "top of band 3", "wall 0.3 Å below the defect", "top of band 4", "wall 0.7 Å above the defect", "top of band 5", "wall 1.8 Å above the defect", "top of band 6", "wall 2.8 Å above the defect", "top of band 7", "wall 3.9 Å above the defect", "defect deep in B"], "energies_eV": {"r²SCAN+rVV10": [0.0, 0.05, 0.468, -0.031, 0.347, 0.069, 0.477, -0.029, 0.141, -0.035, 0.247, -0.143, 0.361, -0.052, 0.448, 0.026, 0.0], "r²SCAN": [0.0, 0.046, 0.462, -0.033, 0.348, 0.068, 0.472, -0.03, 0.172, -0.036, 0.247, -0.145, 0.355, -0.054, 0.442, 0.023, -0.001], "PBEsol": [0.0, 0.04, 0.445, -0.039, 0.333, 0.052, 0.446, -0.043, 0.148, -0.048, 0.234, -0.148, 0.339, -0.058, 0.426, 0.018, -0.001], "LDA": [0.0, 0.045, 0.487, -0.035, 0.368, 0.055, 0.487, -0.042, 0.117, -0.048, 0.269, -0.146, 0.381, -0.055, 0.469, 0.023, 0.0], "HSE06": [0.0, 0.045, 0.47, -0.032, 0.365, 0.069, 0.478, -0.031, 0.226, -0.036, 0.257, -0.148, 0.356, -0.055, 0.445, 0.02, -0.001]}}, "in_r²SCAN+rVV10": {"clean_wall_energy_mJ_per_m2": 209, "single_domain": {"lattice_Å": {"a": 3.226, "c": 5.195}, "change_of_polarisation_as_the_wall_passes_by_Berry_phases_µC_per_cm2": 170.3}, "deep_in_A": {"Ti in place of Zn": {"distances_to_the_nearest_counter_ions_Å": [1.84, 1.84, 1.84, 1.84, 3.16], "Bader_charge": 2.23}, "furthest_move_of_a_host_atom": "O, by 0.17 Å"}, "deep_in_B": {"Ti in place of Zn": {"distances_to_the_nearest_counter_ions_Å": [1.84, 1.84, 1.84, 1.84, 3.16], "Bader_charge": 2.23}, "furthest_move_of_a_host_atom": "O, by 0.17 Å"}, "at_the_lowest_of_the_wall's_places": {"Ti in place of Zn": {"distances_to_the_nearest_counter_ions_Å": [1.83, 1.83, 1.84, 1.85, 3.18], "Bader_charge": 2.23}, "furthest_move_of_a_host_atom": "O, by 0.14 Å"}}, "from_the_last_filled_level_to_the_first_empty_one_on_the_k-mesh_deep_in_A_deep_in_B_and_at_the_lowest_place_eV": {"about": "The charged sheet bends the bands across this cell, which can narrow these by 1 eV or more, and in a squat cell its images can widen them. So they're neither the crystal's gap nor a lone defect's level.", "r²SCAN+rVV10": [1.46, 1.46, 1.41], "HSE06": [2.55, 2.55, 2.49], "with_the_walls_and_no_defect": {"r²SCAN+rVV10": 2.1, "HSE06": 3.34}}, "structure_in_r²SCAN+rVV10": {"about": "The atoms within 3.9 Å of the defect at the lowest of the wall's places, in Å from it.", "atoms": ["Ti 0.000 0.000 0.000", "O 0.566 -1.139 1.309", "O 0.559 1.711 0.310", "O 0.578 -0.585 -1.648", "O -1.850 -0.019 -0.011", "O 3.179 -0.025 -0.006", "Zn -2.617 1.849 0.295", "Zn 0.052 -3.062 1.029", "Zn -2.606 -1.300 1.420", "Zn -0.005 3.077 -1.112", "Zn 2.656 -0.634 -1.804", "Zn -0.017 -2.501 -2.163", "Zn -2.657 -0.658 -1.860", "Zn -0.017 0.645 -3.259", "Zn 2.759 1.832 0.338", "Zn 2.761 -1.255 1.439", "Zn 0.691 2.464 2.259", "Zn 0.693 -0.593 3.355", "O 0.056 1.208 3.558", "O -1.959 3.022 -1.080", "O -1.957 -3.050 1.006", "O -1.964 0.591 -3.157", "O 0.632 2.427 -2.816", "O 0.637 -3.665 -0.712", "O -1.966 -2.452 -2.115"]}, "run_times": ["r²SCAN+rVV10 relaxation of the unit cell in our DFT code, with starts or steps proposed by the learned potential PET-MAD, and its Berry phases (4 atoms): 22 s on 8 vCPUs (AMD EPYC).", "r²SCAN+rVV10 relaxations and elastic bands of a clean wall in our DFT code, with starts or steps proposed by the learned potential PET-MAD (108 atoms): 1,025 s on 8 vCPUs (AMD EPYC).", "r²SCAN+rVV10 single points in our DFT code, with a search for lower electronic states (108 atoms): 145 s on 8 vCPUs (AMD EPYC).", "r²SCAN+rVV10 relaxations and elastic bands of the clean wall in the defect's cell, in our DFT code, with starts or steps proposed by the learned potential PET-MAD (216 atoms): 2,469 s on 32 vCPUs (AMD EPYC).", "r²SCAN+rVV10 relaxations of the defect with the wall at one place, in our DFT code, with starts or steps proposed by the learned potential PET-MAD, 10 runs (216 atoms): 265 to 477 s each on 16 vCPUs (AMD EPYC, Intel Xeon).", "r²SCAN+rVV10 relaxations in our DFT code, where the defect's forms at the wall's places differed, from each other's: 13 s on 16 vCPUs (AMD EPYC).", "r²SCAN+rVV10 elastic bands of one step of the wall, in our DFT code, with starts or steps proposed by the learned potential PET-MAD, 7 runs (216 atoms): 1,359 to 3,745 s each on 16 vCPUs (AMD EPYC, Intel Xeon).", "r²SCAN+rVV10 single points in our DFT code, with a search for lower electronic states, 2 runs (216 atoms): 410 to 3,216 s each on 16 vCPUs (AMD EPYC, Intel Xeon).", "r²SCAN relaxation of the unit cell in our DFT code, with starts or steps proposed by the learned potential PET-MAD, and its Berry phases (4 atoms): 23 s on 8 vCPUs (AMD EPYC).", "r²SCAN single points in our DFT code, with a search for lower electronic states, 2 runs (216 atoms): 437 to 3,873 s each on 16 vCPUs (AMD EPYC, Intel Xeon 6975P-C).", "PBEsol relaxation of the unit cell in our DFT code, with starts or steps proposed by the learned potential PET-MAD, and its Berry phases (4 atoms): 19 s on 8 vCPUs (AMD EPYC).", "PBEsol single points in our DFT code, with a search for lower electronic states, 2 runs (216 atoms): 432 to 2,480 s each on 16 vCPUs (Intel Xeon).", "LDA relaxation of the unit cell in our DFT code, with starts or steps proposed by the learned potential PET-MAD, and its Berry phases (4 atoms): 22 s on 8 vCPUs (AMD EPYC).", "LDA single points in our DFT code, with a search for lower electronic states, 2 runs (216 atoms): 385 to 1,016 s each on 16 vCPUs (AMD EPYC).", "HSE06 relaxation of the unit cell in our DFT code, with starts or steps proposed by the learned potential PET-MAD (4 atoms): 25 s on 8 vCPUs (AMD EPYC).", "HSE06 single points in our DFT code, with a search for lower electronic states, 2 runs (216 atoms): 5,694 to 13,596 s each on 32 vCPUs (AMD EPYC)."]}